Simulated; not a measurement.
{"formula": "Mg2In5Bi5", "space_group": "C2/m", "property": "orbital make-up of the electronic states", "method": {"name": "r²SCAN+rVV10, with Löwdin's projections of the states", "program": "our DFT code", "known_error": "In our tests on 61 crystals, our DFT code and VASP agreed within 0.05 eV on a centre and 1 point on a share nine times in ten, but another choice of orbitals often changes a share by 10 to 60% of itself, and typically moves a centre by 0.1 eV, or by 0.3 for an early metal's d and 0.7 for a metal's p."}, "notes": ["Our DFT code projects the states on free atoms' orbitals, made orthogonal by Löwdin's method, and our own script averages over energy, so counts and shares are approximate.", "A shell's centre is the mean energy of the middle 80% of its filled states, over all its element's atoms, and its marks are the means around their 10% and 90% points. Its count includes its share of the bonds, so a formally empty shell has one too.", "Energies are from the Fermi level, and states are counted down to −17 eV. A shell may have gaps between its marks, so its centre is a mean and needn't be a level. Weight in a distant band can pull a mark far out, and the centre too.", "Densities of states are of both spins, and are converged to about 5%, except beside narrow peaks and in dips. Those at the Fermi level are averaged over about 0.1 eV, so beside a steep edge they take in its tail.", "The rest of the states lies in shells that aren't named, such as most elements' outer s, or in no orbital, as between the atoms. Most metals' empty p shells aren't projected on, so their neighbours' counts and shares take in part of that weight.", "These states are calculated without spin–orbit coupling, which would split Bi 6p and In 5p."], "values": {"filled_shells": {"In 5s": {"electrons_per_atom": 1.4, "centre_eV": -4.87, "lower_mark_eV": -7.9, "upper_mark_eV": -1.1}, "In 5p": {"electrons_per_atom": 1.7, "centre_eV": null, "lower_mark_eV": null, "upper_mark_eV": -0.8}, "Bi 6s": {"electrons_per_atom": 1.7, "centre_eV": -10.93, "lower_mark_eV": -11.8, "upper_mark_eV": -6.2}, "Bi 6p": {"electrons_per_atom": 3.5, "centre_eV": -2.7, "lower_mark_eV": -5.9, "upper_mark_eV": -0.7}}, "states_at_the_fermi_level_per_eV_per_atom": 0.32, "mean_states_per_eV_per_atom_in_ranges_from_the_fermi_level": {"−1.5 to 0 eV": 0.47, "−0.3 to 0 eV": 0.33, "0 to 0.3 eV": 0.34, "0 to 1.5 eV": 0.39}, "shares_at_the_fermi_level_percent": {"Bi 6p": 43, "In 5p": 26, "In 5s": 20, "Bi 6s": 3, "the rest": 8}, "states_at_the_fermi_level_per_eV_per_atom_of_its_element": {"In 5s": 0.15, "In 5p": 0.2, "Bi 6s": 0.025, "Bi 6p": 0.33}}, "structure": {"cell": {"a": 7.413, "b": 5.304, "c": 18.243, "beta": 97.1}, "sites": [["Mg", "4i", 0.1749, 0, 0.7372], ["In", "2a", 0, 0, 0], ["In", "4i", 0.3236, 0, 0.164], ["In", "4i", 0.3923, 0, 0.5823], ["Bi", "2c", 0, 0, 0.5], ["Bi", "4i", 0.2176, 0, 0.321], ["Bi", "4i", 0.3253, 0, 0.9021]], "relaxed_in": "r²SCAN+rVV10", "starting_structure": "a calculated one from the Alexandria database"}, "ground_state": {"method": "r²SCAN+rVV10", "program": "our DFT code", "energy_above_hull_meV_per_atom": 71, "magnetic_order": "none"}, "notes_on_the_results": {"notes": ["Part of In 5p lies far down, among the s bands, which pull its lower mark down to −11.2 eV, and can pull its centre too, which comes out at −3.72 eV, so neither is given as a value.", "Within 1.5 eV of the Fermi level the density of states, per eV and atom and averaged over about 0.1 eV, is highest (0.64) at −1.45 eV. Within 1.5 eV of the Fermi level it is lowest (0.32) at −0.10 eV."]}, "run_times": {"this_property": ["Our DFT code, r²SCAN+rVV10 single point with density of states (12 atoms, 192 k-points, 900-point k-mesh for the density of states): 57 s on 16 vCPUs (AMD EPYC)."]}}